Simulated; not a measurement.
{"formula": "Y2Sc3Pd2", "space_group": "C2/m", "property": "magnetic ground state among collinear orders", "method": {"name": "r²SCAN", "program": "dft", "known_error": "On metals with no moment on V to Ni or in an f shell in our tests, it told rightly whether a magnet has a net moment or is an antiferromagnet in 4 of 7, gave moments to 7 of 18 that have no magnetic order, and made weak magnets' moments several times too large. Its competing phases and elements may have used any of our builds. Put on one zero, their energies agreed within 0.13 meV per atom in nine of ten, but about one magnetic run in fifty ended in another state."}, "notes": ["The moments are spins alone, and a site's is that within a sphere whose radius is about 0.4 of its atom's shortest bond.", "A label such as Sc1 counts that element's sites, in the structure's order.", "The polarisation is averaged over about 0.1 eV.", "r²SCAN can give a metal moments that are too large, or that the real one lacks, and can choose the wrong order."], "caution": "Some of these results are doubtful; see the notes after them.", "values": {"magnetic_order": "ferromagnetic", "kind_of_order_is_decided_in_this_method": true, "net_moment_μB_per_formula_unit": 2.32, "magnetisation_T": 0.16, "site_moments_μB": {"Y": 0.21, "Sc1": 0.2, "Sc2": 0.16, "Pd": 0.05}, "spin_polarisation_at_fermi_level_percent": 35, "list_of_orders": [{"order": "parallel spins", "energy_meV_per_magnetic_atom": 0}, {"order": "spins opposed in all of the Sc2–Sc2 pairs at 3.33 Å and none at 3.43 Å (0.1 μB on Y and 0.2 μB on only 2/3 of the Sc)", "energy_meV_per_magnetic_atom": 7.4}, {"order": "spins opposed in all of the Sc2–Sc2 pairs at 3.33 Å and all at 3.43 Å (0.2 μB on only 1/3 of the Sc)", "energy_meV_per_magnetic_atom": 9.9}, {"order": "no moments", "energy_meV_per_magnetic_atom": 32}]}, "structure": {"cell": {"a": 11.865, "b": 3.611, "c": 8.67, "beta": 116.84}, "sites": [["Y", "4i", 0.35, 0, 0.2006], ["Sc", "2a", 0, 0, 0], ["Sc", "4i", 0.119, 0, 0.4394], ["Pd", "4i", 0.338, 0, 0.7672]], "relaxed_in": "r²SCAN", "starting_structure": "a calculated one from the Alexandria database"}, "ground_state": {"method": "r²SCAN", "program": "dft", "energy_above_hull_meV_per_atom": 35}, "notes_on_the_results": {"notes": ["By their coarse meshes of k-points, the list's energies can be several meV off.", "This is the lowest state found from 27 collinear starts. The list's distances and energies, per Y or Sc atom, are from rougher runs with fewer k-points, on the structure relaxed from parallel spins. With the two compared states relaxed and with the full k-points, the best other state lies 4.9 meV per Y or Sc atom higher."]}}